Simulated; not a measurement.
{"formula": "NbS4", "space_group": "C2/c", "property": "self-trapping of a carrier as a small polaron", "of": {"carrier": "hole"}, "method": {"name": "r²SCAN+rVV10 supercell at one k-point, searched from several distortions in PBEsol, with the carrier's self-interaction avoided by taking its energy from an orbital of the distorted, neutral cell and its forces from a run with a twentieth of it", "program": "VASP 6.6.1, with our DFT code for the permittivities", "known_error": "In 34 cases in oxides and halides, of which only three were free holes, it agreed with measurement on whether a carrier traps itself."}, "notes": ["A starting distortion around a single atom was calculated for Nb and S.", "Only a few of the crystal's bonds and sites were distorted, so a trap elsewhere isn't ruled out."], "caution": "The crystal's structure or ground state is in some doubt; see the notes after the results.", "values": {"trapping_energy_eV": 0.0}, "structure": {"cell": {"a": 13.261, "b": 10.491, "c": 7.012, "beta": 112.78}, "sites": [["Nb", "8f", 0.133, 0.2516, 0.3828], ["S", "8f", 0.0114, 0.1539, 0.019], ["S", "8f", 0.03, 0.3488, 0.0361], ["S", "8f", 0.2265, 0.3099, 0.7564], ["S", "8f", 0.2474, 0.4407, 0.5558]], "relaxed_in": "r²SCAN+rVV10", "starting_structure": "a guess, made by putting other elements into another crystal's structure, and relaxing or resizing it with learned potentials"}, "ground_state": {"method": "r²SCAN+rVV10", "program": "our DFT code", "energy_above_hull_meV_per_atom": 16, "magnetic_order": "none"}, "notes_on_the_results": {"notes": ["The supercell has 60 atoms, and its images lie 10.5 Å apart. In that cell, at one mean-value k-point, away from Γ, VASP relaxed five starting distortions with PBEsol, in which none bound the hole, and then the likeliest of them with r²SCAN+rVV10. In r²SCAN+rVV10, at that k-point, the undistorted cell's highest filled orbital is 79% on Nb and 21% on S, counting only what lies within spheres about the atoms.", "No self-trapped hole was found. From the likeliest starting structure it spread too far to count as localised in both functionals, even when the forces that it exerts on the atoms were artificially increased. So the trapping energy is given as 0. A large polaron, wider than the cell, isn't ruled out.", "The remaining notes are on the crystal's structure and ground state.", "Learned potentials relaxed some other structures of this formula and put them higher, and DFT didn't calculate them, so one may still be lower.", "At its size, the gap in r²SCAN+rVV10 is typically 20 to 40% too narrow, by our tests, and can be under half the real one."]}, "run_times": {"this_property": ["Our DFT code, r²SCAN single point (20 atoms, 24 k-points): 9 s on 4 vCPUs (AMD EPYC).", "Our DFT code, r²SCAN single point (20 atoms, 96 k-points): 10 s on 16 vCPUs (AMD EPYC).", "Our DFT code, r²SCAN single point with band energies, 2 runs (20 atoms, 24 k-points): 12 s (bands at 68 k-points) and 13 s (bands at 54 k-points) on 16 vCPUs (AMD EPYC).", "Our DFT code, r²SCAN single point with band energies (20 atoms, 24 k-points, bands at 15 k-points): 16 s on 4 vCPUs (AMD EPYC).", "Our DFT code, r²SCAN DFPT Γ-point phonons, permittivity and Born charges with their ground state (20 atoms, 60 k-points, further k-points of its own for the field's response): 2.2 min on 16 vCPUs (AMD EPYC).", "pydefect, finite-size charge corrections, 2 runs: 5 s each on 4 vCPUs (AMD EPYC)."]}}